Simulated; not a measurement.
{"formula": "NaTaO3", "space_group": "Pnma", "property": "Bader charges", "method": {"name": "r²SCAN, with Bader's analysis of the density", "program": "our DFT code", "known_error": "In our tests on over 100 crystals, our DFT code's and VASP's mean charges of an element differed by 0.01 e in the median, and by about 0.3 e at most, in perchlorates, where our DFT code's match a calculation with all the electrons."}, "notes": ["A Bader charge is not an oxidation state: in a salt it's usually smaller, and in an alloy it also counts how the atoms share the space.", "Our own script averages the atoms' charges, and gives any maximum of the density on a bond between two like atoms of a non-metal or metalloid to those atoms.", "The values leave out spin–orbit coupling.", "The remaining notes are on the crystal's structure and ground state.", "In a wide-gap oxide of Ti, V, Nb, Ta, Mo or W, the gap in r²SCAN is typically 0 to 15% below the measured edge of absorption, by our tests.", "With spin–orbit coupling a gap in r²SCAN is usually too narrow, so it needn't be nearer the real one than the gap without."], "structure": {"cell": {"a": 5.522, "b": 7.77, "c": 5.455}, "sites": [["Na", "4c", 0.0258, 0.25, 0.5047], ["Ta", "4a", 0, 0, 0], ["O", "4c", -0.0139, 0.25, 0.0693], ["O", "8d", 0.2129, 0.5355, 0.2881]], "relaxed_in": "r²SCAN", "starting_structure": "a measured one from the Crystallography Open Database"}, "values": {"mean_charges_e": {"Na": 0.89, "Ta": 3.05, "O": -1.32}, "mean_basin_volumes_Å3": {"Na": 8.0, "Ta": 8.9, "O": 13.9}}, "ground_state": {"method": "r²SCAN", "program": "our DFT code", "energy_above_hull_meV_per_atom": 0, "magnetic_order": "none"}, "run_times": {"this_property": ["Our DFT code, r²SCAN single point with Bader charges (20 atoms, 180 k-points): 28 s on 4 vCPUs (AMD EPYC)."]}}